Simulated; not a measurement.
{"material": "amorphous Sm₀.₇Nb₀.₃O₁.₈ on 4H-SiC", "family": "amorphous insulators on GaN and silicon carbide", "design": {"channel": "4H-SiC", "host": "Sm", "guest": "Nb", "share": 0.3, "nitrogen": 0}, "what": "one cell of amorphous Sm₀.₇Nb₀.₃O₁.₈", "formula": "Nb10Sm24O61", "method": "Quenched from the melt with the learned potential PET-MAD, which also gave the vibrations, and relaxed with its cell in r²SCAN (our DFT code). The gap with vibrations is from one snapshot, so its difference from the gap at rest is noisy. A gap is at Γ. It passes over one filled level for every 20 anions, and up to as many empty ones that are spread over fewer than ten atoms. The optical permittivity is from r²SCAN in VASP.", "check_against_measurements": {"summary": "Barriers for holes were compared with 18 photoemission values from three groups, mostly of simple oxides on GaN. A change of insulator within one group's values was 0.63 eV off, against 1.03 eV for predicting no change, but among the metal oxides alone it was hardly better than predicting no change. Barriers for electrons failed the same check (1.6 eV off, no better than no change), and oxynitrides, the interface's own dipole and the other properties are unchecked.", "properties": {"barrier for holes": {"bar": "missed, with an error in a change of 0.63 eV, where 0.5 was allowed and predicting no change gives 1.03", "least_change_taken_as_resolved": "0.65 eV"}}, "failed": {"barrier for electrons": "an error in a change of 1.63 eV, against a bar of 0.50 and 1.60 for predicting no change"}}, "known_limit": "Against 12 measured cases on GaN and SiC, ten of this method's conduction edges were within about 0.8 eV, as often high as low. MgO's was about 3 eV too low, and that of an oxide of Al and Ti 1.5 eV too high. So a change in the barrier for electrons between insulators was no better than predicting none. Where our DFT code holds a lanthanide's 4f shell in the core, it uses pslibrary's PAW files with an added f projector. That projector was set by agreement with VASP, so a repeat in VASP isn't wholly independent.", "caveats": ["The learned potential treated Sm as Y. DFT has Sm with its 4f shell in the core, so the edges leave out any 4f levels.", "By our own rule, a cell is partly crystallised if its cations' strongest Bragg peak is over half a perfect crystal's. Glassy ones have 0.15 to 0.4 of it, and some lie between.", "The hybrid's gaps of these glasses can miss those of real films by about 2 eV either way. Silica's is 9.9 eV against a measured 8.9 (Afanas'ev and Stesmans, 2000), and MgO's barriers on GaN are 2.3 eV for holes and 0.1 for electrons, against a measured 1.2 and 2.8 (Supardan and colleagues, 2019)."], "quench_ps": 13.8, "partly_crystallised": false, "density_g_cm3": 6.384, "optical_permittivity_zz": 4.074, "gap_ev": {"r2scan": 4.068, "hse06": 5.136, "dielectric_dependent_pbe0": 5.86, "dielectric_dependent_pbe0_with_vibrations": 5.262}, "cations": {"Nb": {"anions_around": 5.5, "median_bond_angstrom": 1.942}, "Sm": {"anions_around": 6.625, "median_bond_angstrom": 2.374}}, "largest_force_left_ev_angstrom": 0.048, "structure_from_learned_potential": {"lattice_angstrom": [[11.079, 0.0, 0.0], [0.0, 11.079, 0.0], [0.0, 0.0, 11.079]], "sites_fractional": [["O", 0.368, 0.0837, 0.8837], ["Nb", 0.8368, 0.5016, 0.931], ["O", 0.4796, 0.7892, 0.33], ["O", 0.9996, 0.9157, 0.4106], ["Sm", 0.105, 0.7685, 0.3074], ["O", 0.2381, 0.913, 0.6968], ["O", 0.2818, 0.4255, 0.8278], ["O", 0.8127, 0.1194, 0.5103], ["O", 0.7069, 0.9078, 0.5184], ["O", 0.1396, 0.9285, 0.9693], ["O", 0.8452, 0.5479, 0.0894], ["O", 0.106, 0.4446, 0.1928], ["O", 0.583, 0.1229, 0.6561], ["Sm", 0.8175, 0.9394, 0.346], ["Nb", 0.9857, 0.9293, 0.0215], ["Sm", 0.7307, 0.0065, 0.9395], ["O", 0.8605, 0.3856, 0.2717], ["Sm", 0.0514, 0.543, 0.6601], ["O", 0.4227, 0.7756, 0.7648], ["O", 0.6754, 0.3204, 0.4898], ["Sm", 0.441, 0.9838, 0.7291], ["Sm", 0.0824, 0.0799, 0.2992], ["Sm", 0.5626, 0.7389, 0.9007], ["O", 0.4787, 0.1293, 0.3764], ["O", 0.3217, 0.452, 0.0907], ["O", 0.0966, 0.2755, 0.3574], ["O", 0.6451, 0.8593, 0.0349], ["O", 0.168, 0.2393, 0.9131], ["O", 0.7049, 0.3735, 0.9812], ["O", 0.9483, 0.3476, 0.9779], ["Sm", 0.0781, 0.9629, 0.5878], ["Nb", 0.2967, 0.7697, 0.623], ["O", 0.9653, 0.8808, 0.1808], ["Sm", 0.486, 0.2664, 0.5254], ["O", 0.4495, 0.9913, 0.1812], ["O", 0.804, 0.4009, 0.7639], ["Sm", 0.579, 0.7585, 0.5199], ["Sm", 0.8254, 0.2548, 0.1102], ["O", 0.5537, 0.5467, 0.1952], ["O", 0.4368, 0.7745, 0.0744], ["O", 0.9144, 0.0849, 0.0102], ["O", 0.3767, 0.3798, 0.4011], ["Sm", 0.1287, 0.4482, 0.9729], ["Sm", 0.8117, 0.7544, 0.7457], ["O", 0.5441, 0.4089, 0.6697], ["O", 0.6402, 0.584, 0.4327], ["Sm", 0.2902, 0.0176, 0.0617], ["Nb", 0.3339, 0.6296, 0.0853], ["Sm", 0.4412, 0.5646, 0.3624], ["O", 0.8845, 0.9343, 0.6774], ["O", 0.1997, 0.1535, 0.161], ["Sm", 0.6466, 0.2867, 0.7976], ["O", 0.4627, 0.5736, 0.9389], ["Nb", 0.7447, 0.0289, 0.6394], ["Sm", 0.1501, 0.2655, 0.5508], ["O", 0.2031, 0.7977, 0.4815], ["Nb", 0.3158, 0.2536, 0.8316], ["O", 0.8783, 0.8551, 0.9192], ["Sm", 0.7492, 0.5822, 0.2577], ["Nb", 0.5571, 0.145, 0.2184], ["O", 0.4404, 0.2459, 0.1495], ["O", 0.472, 0.2993, 0.8913], ["Sm", 0.2657, 0.3198, 0.2378], ["O", 0.3277, 0.2228, 0.6613], ["Nb", 0.0208, 0.4538, 0.3394], ["O", 0.987, 0.5585, 0.8638], ["Nb", 0.8086, 0.2659, 0.4036], ["Sm", 0.9744, 0.234, 0.8067], ["Sm", 0.414, 0.5446, 0.7425], ["O", 0.0461, 0.1368, 0.6527], ["O", 0.0753, 0.3633, 0.7073], ["O", 0.6565, 0.1416, 0.0594], ["O", 0.2111, 0.9207, 0.2419], ["Sm", 0.3545, 0.9621, 0.3775], ["O", 0.6545, 0.994, 0.2515], ["O", 0.7363, 0.6342, 0.8911], ["Sm", 0.5209, 0.4092, 0.0531], ["O", 0.2215, 0.6391, 0.6999], ["O", 0.7851, 0.1356, 0.7874], ["O", 0.6405, 0.6664, 0.6822], ["O", 0.9055, 0.3771, 0.4894], ["Nb", 0.5692, 0.8489, 0.193], ["O", 0.6754, 0.2584, 0.2675], ["O", 0.2024, 0.0746, 0.4601], ["O", 0.195, 0.6465, 0.0062], ["O", 0.1219, 0.4834, 0.4739], ["O", 0.9584, 0.6138, 0.3256], ["O", 0.6476, 0.9173, 0.776], ["O", 0.2855, 0.6459, 0.2486], ["Sm", 0.728, 0.4989, 0.5966], ["O", 0.8834, 0.6308, 0.62], ["O", 0.4108, 0.6438, 0.5501], ["O", 0.4296, 0.8947, 0.5513], ["O", 0.8808, 0.1365, 0.2854], ["O", 0.7145, 0.7773, 0.2651]]}, "structure_after_r2scan": {"lattice_angstrom": [[11.557, -0.002, 0.531], [-0.002, 11.223, 0.088], [0.531, 0.088, 11.082]], "sites_fractional": [["O", 0.3666, 0.0875, 0.8949], ["Nb", 0.8225, 0.4956, 0.9193], ["O", 0.489, 0.792, 0.3253], ["O", 0.001, 0.9194, 0.4298], ["Sm", 0.097, 0.7512, 0.3344], ["O", 0.2314, 0.9106, 0.7131], ["O", 0.2573, 0.4022, 0.8002], ["O", 0.8152, 0.1201, 0.5157], ["O", 0.6986, 0.9087, 0.5258], ["O", 0.1368, 0.9325, 0.9843], ["O", 0.8668, 0.5295, 0.0684], ["O", 0.1064, 0.4245, 0.1769], ["O", 0.5861, 0.1246, 0.6523], ["Sm", 0.8285, 0.9417, 0.3543], ["Nb", 0.985, 0.9131, 0.0331], ["Sm", 0.7454, 0.9897, 0.9306], ["O", 0.8667, 0.3736, 0.257], ["Sm", 0.0652, 0.5736, 0.6258], ["O", 0.4261, 0.7724, 0.741], ["O", 0.6835, 0.3208, 0.4818], ["Sm", 0.425, 0.9995, 0.7175], ["Sm", 0.0929, 0.0772, 0.3123], ["Sm", 0.547, 0.7463, 0.8883], ["O", 0.4797, 0.1318, 0.3709], ["O", 0.36, 0.4911, 0.1537], ["O", 0.112, 0.2826, 0.3701], ["O", 0.635, 0.8437, 0.0384], ["O", 0.2144, 0.2723, 0.995], ["O", 0.7086, 0.3637, 0.9796], ["O", 0.9459, 0.34, 0.9336], ["Sm", 0.0692, 0.9593, 0.6118], ["Nb", 0.2864, 0.7702, 0.6376], ["O", 0.9692, 0.8687, 0.196], ["Sm", 0.4949, 0.2712, 0.5208], ["O", 0.4757, 0.9923, 0.1761], ["O", 0.7842, 0.4036, 0.7495], ["Sm", 0.5634, 0.7557, 0.5337], ["Sm", 0.8304, 0.2421, 0.0966], ["O", 0.5792, 0.5772, 0.1873], ["O", 0.3874, 0.7941, 0.0333], ["O", 0.9102, 0.0615, 0.023], ["O", 0.3639, 0.3756, 0.4178], ["Sm", 0.1082, 0.4467, 0.9659], ["Sm", 0.819, 0.7347, 0.7489], ["O", 0.5448, 0.4092, 0.6663], ["O", 0.6301, 0.5863, 0.43], ["Sm", 0.3023, 0.9811, 0.07], ["Nb", 0.3142, 0.6463, 0.0848], ["Sm", 0.4305, 0.5725, 0.3465], ["O", 0.8629, 0.9328, 0.6941], ["O", 0.2622, 0.1259, 0.2062], ["Sm", 0.6333, 0.281, 0.797], ["O", 0.4336, 0.5814, 0.938], ["Nb", 0.7314, 0.0244, 0.6415], ["Sm", 0.1916, 0.2573, 0.5566], ["O", 0.1642, 0.7681, 0.529], ["Nb", 0.322, 0.2541, 0.8618], ["O", 0.8904, 0.8356, 0.9311], ["Sm", 0.7601, 0.5823, 0.2494], ["Nb", 0.5629, 0.1466, 0.2088], ["O", 0.4764, 0.2734, 0.1556], ["O", 0.4574, 0.3262, 0.8988], ["Sm", 0.278, 0.3181, 0.2343], ["O", 0.3482, 0.2022, 0.68], ["Nb", 0.0219, 0.4477, 0.3288], ["O", 0.9466, 0.575, 0.8216], ["Nb", 0.814, 0.2612, 0.3913], ["Sm", 0.9373, 0.2662, 0.7456], ["Sm", 0.4002, 0.535, 0.7407], ["O", 0.0692, 0.1401, 0.6776], ["O", 0.07, 0.384, 0.6532], ["O", 0.6649, 0.1313, 0.0517], ["O", 0.2065, 0.9072, 0.2562], ["Sm", 0.3549, 0.97, 0.3658], ["O", 0.6692, 0.9972, 0.2586], ["O", 0.706, 0.6115, 0.9089], ["Sm", 0.5349, 0.4482, 0.0509], ["O", 0.2196, 0.6411, 0.7301], ["O", 0.7727, 0.1366, 0.7808], ["O", 0.6469, 0.6655, 0.6887], ["O", 0.904, 0.3755, 0.4718], ["Nb", 0.6007, 0.8567, 0.2076], ["O", 0.688, 0.2377, 0.2665], ["O", 0.1993, 0.0642, 0.4731], ["O", 0.1768, 0.6294, 0.0225], ["O", 0.1211, 0.5318, 0.4215], ["O", 0.9503, 0.5986, 0.3035], ["O", 0.6296, 0.9247, 0.7813], ["O", 0.2806, 0.6799, 0.2505], ["Sm", 0.7304, 0.5019, 0.5788], ["O", 0.8884, 0.6409, 0.5896], ["O", 0.3938, 0.6404, 0.5472], ["O", 0.4064, 0.8929, 0.5427], ["O", 0.8953, 0.1345, 0.2852], ["O", 0.7321, 0.7815, 0.2684]]}, "run_times": ["r²SCAN and HSE06 on the channel's crystal in our DFT code (8 atoms): 8 s on 16 vCPUs (Intel Xeon).", "melt, quench and vibrations of the glass with PET-MAD, 6 runs (95 atoms): 2,011 to 2,158 s each on 4 vCPUs (AMD EPYC).", "r²SCAN relaxation of the glass in our DFT code, 6 runs (95 atoms): 299 to 763 s each on 16 vCPUs (Intel Xeon).", "levels of the glass in our DFT code, once with HSE06 and twice with dielectric-dependent PBE0, 6 runs (95 atoms): 316 to 429 s each on 16 vCPUs (Intel Xeon).", "melt and quench of the insulator on the channel with PET-MAD, 10 runs (264 atoms): 1,079 to 1,753 s each on 16 vCPUs (AMD EPYC, Intel Xeon).", "r²SCAN relaxation of the stack in our DFT code, 10 runs (360 atoms): 222 to 527 s each on 16 vCPUs (Intel Xeon)."]}